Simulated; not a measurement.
{"formula": "K4Sn9", "space_group": "P2_1/c", "property": "relaxed structure and formation energy", "method": {"name": "r²SCAN", "program": "dft", "known_error": "On alloys and other crystals with few anions or none in our tests, it missed measured formation enthalpies by 0.05 eV per atom and volumes by 1.5% on average. Its competing phases and elements may have used any of our builds. Put on one zero, their energies agreed within 0.13 meV per atom in nine of ten, but about one magnetic run in fifty ended in another state."}, "notes": ["The values with spin–orbit coupling rest on a further run, with no atom moved. All the others leave it out.", "The hull is built from a list of measured and predicted phases of these elements, in the same method. Most of those were relaxed by a learned potential and then loosely by DFT, which in a few left the potential's cell as it was.", "A label such as K1 counts that element's sites, in the structure's order.", "The formation energy is relative to bcc K and grey Sn.", "Our list of phases has no other structure of this formula, so none was compared.", "The gap in r²SCAN is typically 20 to 30% too narrow, by our tests."], "values": {"formation_energy_eV_per_atom": -0.255, "energy_above_hull_meV_per_atom": 0, "cohesive_energy_eV_per_atom": 2.77, "band_gap_eV": 1.47, "gap_is_direct": false, "least_direct_gap_eV": 1.54, "density_g_per_cm3": 4.04, "volume_Å3_per_atom": 38.7, "magnetic_order": "none", "formation_energy_with_spin_orbit_eV_per_atom": -0.256, "band_gap_with_spin_orbit_eV": 1.41, "least_direct_gap_with_spin_orbit_eV": 1.52, "dimensions_of_bonding": 3, "is_polar": false, "nearest_neighbours_Å": {"Sn–Sn": 2.94, "K–Sn": 3.48}, "neighbours": {"K1": "7 Sn at 3.48 to 4.01 Å and 3 K (1 at 4.00 and 2 at 4.38 Å) [1 more Sn at 4.62 Å]", "K2": "10 Sn at 3.65 to 4.48 Å and 2 K at 4.38 Å [1 more Sn at 5.21 Å]", "K3": "10 Sn at 3.59 to 4.34 Å and 1 K at 4.47 Å", "K4": "9 Sn at 3.55 to 4.18 Å and 1 K at 4.47 Å", "Sn1 and Sn3": "5 Sn at 2.94 to 3.28 Å and 4 K at 3.48 to 4.24 Å", "Sn2, Sn4 and Sn5": "4 Sn at 2.94 to 3.02 Å and 4 K at 3.55 to 4.18 Å [more K from 4.38 Å]", "Sn6 and Sn8": "5 Sn at 2.95 to 3.23 Å and 3 K at 3.64 to 4.06 Å [more K from 4.48 Å]", "Sn7": "4 Sn (1 at 2.98, 1 at 3.00 and 2 at 3.02 Å) and 3 K (1 at 3.77, 1 at 3.81 and 1 at 4.17 Å) [1 more K at 4.34 Å]", "Sn9": "4 Sn at 2.98 to 3.02 Å and 4 K at 3.67 to 3.93 Å"}, "lowest_mixture_of_other_formulas": [{"formula": "K6Sn25", "space_group": "P4_332", "share_of_atoms": 0.627, "formation_energy_eV_per_atom": -0.169, "structure_is_from": "the Materials Project"}, {"formula": "KSn", "space_group": "I4_1/acd", "share_of_atoms": 0.372, "formation_energy_eV_per_atom": -0.374, "structure_is_from": "the Materials Project"}], "energy_above_that_mixture_meV_per_atom": -10}, "measured": ["Measured at an unlisted temperature: a = 14.238 Å, b = 8.355 Å, c = 16.487 Å and β = 95.26° (Hoch et al., Acta Crystallographica C, 2002; COD 2012620). The relaxed volume is 3.0% larger. In the measured cell, the relaxed fractional coordinates put every atom within 0.17 Å of its measured place.", "Measured: volume 37.56 Å³/atom (293 K, diffraction)."], "structure": {"cell": {"a": 14.457, "b": 8.478, "c": 16.472, "beta": 94.58}, "sites": [["K", "4e", 0.013, 0.0622, 0.3843], ["K", "4e", 0.1113, 0.0331, 0.1399], ["K", "4e", 0.338, 0.0724, 0.5459], ["K", "4e", 0.4243, 0.0688, 0.2358], ["Sn", "4e", 0.1095, 0.6822, 0.2957], ["Sn", "4e", 0.1461, 0.7364, 0.4725], ["Sn", "4e", 0.1675, 0.1026, 0.9242], ["Sn", "4e", 0.2066, 0.1103, 0.7509], ["Sn", "4e", 0.246, 0.5761, 0.8518], ["Sn", "4e", 0.3194, 0.6785, 0.2422], ["Sn", "4e", 0.3209, 0.5623, 0.5264], ["Sn", "4e", 0.3725, 0.0971, 0.8725], ["Sn", "4e", 0.4203, 0.7434, 0.4053]], "relaxed_in": "r²SCAN", "before_relaxation": {"source": "a measured one from the Crystallography Open Database", "space_group": "P2_1/c", "cell": {"a": 14.238, "b": 8.355, "c": 16.487, "beta": 95.26}, "sites": [["K", "4e", 0.0082, 0.0614, 0.3847], ["K", "4e", 0.1116, 0.0303, 0.1428], ["K", "4e", 0.3379, 0.0654, 0.5535], ["K", "4e", 0.4242, 0.071, 0.2384], ["Sn", "4e", 0.1099, 0.6804, 0.2978], ["Sn", "4e", 0.1456, 0.7325, 0.4738], ["Sn", "4e", 0.1723, 0.1105, 0.9317], ["Sn", "4e", 0.2073, 0.1197, 0.7596], ["Sn", "4e", 0.2476, 0.5764, 0.8575], ["Sn", "4e", 0.3184, 0.6745, 0.2471], ["Sn", "4e", 0.3257, 0.5694, 0.5303], ["Sn", "4e", 0.3779, 0.1022, 0.8799], ["Sn", "4e", 0.4253, 0.7425, 0.4081]]}}, "notes_on_the_results": {"notes": ["DFT reaches this structure both by itself and after a learned potential has taken the relaxation's first steps. No distortion of lower symmetry was looked for, except any that an order of spins or orbitals brings, so the crystal may be unstable against one.", "The relaxed crystal is itself among the listed phases, one from the Materials Project, and the Materials Project or the COD lists a sample in its space group.", "No moments survive from a start with parallel spins.", "The band gap is indirect, from the zone-boundary point k = (0.5, 0, 0) to a point near k = (0.12, 0.5, −0.17). The least direct gap lies at a point near k = (0.47, 0.46, 0.07). Here k is in the reciprocal axes of the conventional cell."]}, "run_times": {"relaxation_and_ground_state": ["The learned potential PET-MAD, first guess at the structure, which DFT may not use (52 atoms): 15 s on 4 vCPUs (AMD EPYC).", "r²SCAN single point, 3 runs (52 atoms): from 22 s (4 k-points) to 46 s (9 k-points, spin-polarised) on 16 vCPUs (Intel Xeon), summing to 1.7 min.", "r²SCAN relaxation, 3 runs (52 atoms): from 42 s (4 k-points, 6 steps) to 86 s (9 k-points, 8 steps) on 16 vCPUs (Intel Xeon), summing to 3.2 min.", "r²SCAN single point with band energies, 5 runs (52 atoms, 9 k-points): from 34 s (bands at 9 k-points) to 2.1 min (bands at 37 k-points) on 16 vCPUs (Intel Xeon), summing to 6.4 min.", "r²SCAN+SOC single point with band energies (52 atoms, 4 k-points, bands at 15 k-points): 4.0 min on 16 vCPUs (Intel Xeon).", "Together these used 4.1 vCPU-hours."]}}